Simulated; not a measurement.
{"formula": "KMn2InBr6", "space_group": "C2/c", "property": "magnetic ground state among collinear orders", "method": {"name": "r²SCAN+U+rVV10 (U = 1.7 eV on Mn)", "program": "dft", "known_error": "On oxides and halides with a U in our tests, it told rightly whether a magnet has a net moment or is an antiferromagnet in 158 of 184, missed measured ordered moments by 0.3 μB on average, and gave an order to 10 of 11 that really have none. Its competing phases and elements may have used any of our builds. Put on one zero, their energies agreed within 0.13 meV per atom in nine of ten, but about one magnetic run in fifty ended in another state."}, "notes": ["The moments are spins alone, and a site's is that within a sphere whose radius is about 0.4 of its atom's shortest bond.", "In our tests on five chlorides and bromides, the gap in r²SCAN with a U was up to 1.5 eV too narrow."], "caution": "Some of these results are doubtful; see the notes after them.", "structure": {"cell": {"a": 15.003, "b": 11.749, "c": 7.695, "beta": 104.47}, "sites": [["K", "4e", 0, 0.176, 0.25], ["Mn", "8f", 0.2005, 0.1106, 0.741], ["In", "4e", 0, 0.5476, 0.25], ["Br", "8f", 0.1353, 0.3612, 0.1115], ["Br", "8f", 0.1346, 0.2931, 0.6054], ["Br", "8f", 0.1285, 0.0356, -0.0074]], "relaxed_in": "r²SCAN+U+rVV10 (U = 1.7 eV on Mn)", "starting_structure": "a calculated one from the Alexandria database"}, "values": {"magnetic_order": "antiferromagnetic", "kind_of_order_is_decided_in_this_method": true, "net_moment_μB_per_formula_unit": 0.0, "site_moments_μB": {"Mn": [4.4, -4.4]}, "list_of_orders": [{"order": "the ground state's order (spins opposed in all of the Mn–Mn pairs at 4.65 Å, all at 5.08 Å, none at 6.05 Å and all at 6.07 Å)", "energy_meV_per_magnetic_atom": -10.9}, {"order": "spins opposed in all of the Mn–Mn pairs at 4.65 Å, all at 5.08 Å, none at 6.05 Å and none at 6.07 Å", "energy_meV_per_magnetic_atom": -10.4}, {"order": "spins opposed in all of the Mn–Mn pairs at 4.65 Å, none at 5.08 Å, all at 6.05 Å and all at 6.07 Å", "energy_meV_per_magnetic_atom": -10.3}, {"order": "spins opposed in all of the Mn–Mn pairs at 4.65 Å, none at 5.08 Å, all at 6.05 Å and none at 6.07 Å", "energy_meV_per_magnetic_atom": -10.2}, {"order": "parallel spins", "energy_meV_per_magnetic_atom": 0}]}, "ground_state": {"method": "r²SCAN+U+rVV10", "program": "dft", "energy_above_hull_meV_per_atom": 88}, "notes_on_the_results": {"notes": ["By their coarse meshes of k-points, the list's energies can be several meV off.", "The crystal's relaxation moved far from the starting structure.", "Spins are opposed in all of the Mn–Mn pairs at 4.64 Å and in all at 5.09 Å.", "This is the lowest state found from 15 collinear starts. The list's distances and energies, per Mn, are from rougher runs with fewer k-points, on the structure relaxed from parallel spins. With the two compared states relaxed and with the full k-points, this state lies 11.1 meV per Mn below parallel spins. The list leaves out further states, from −5.9 up."]}}